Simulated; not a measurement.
{"formula": "KMgTiCl6", "space_group": "C2/c", "property": "magnetic ground state among collinear orders", "method": {"name": "r²SCAN+U+rVV10 (U = 1.4 eV on Ti)", "program": "dft", "known_error": "On oxides and halides with a U in our tests, it told rightly whether a magnet has a net moment or is an antiferromagnet in 158 of 184, missed measured ordered moments by 0.3 μB on average, and gave an order to 10 of 11 that really have none. Its competing phases and elements may have used any of our builds. Put on one zero, their energies agreed within 0.13 meV per atom in nine of ten, but about one magnetic run in fifty ended in another state."}, "notes": ["The moments are spins alone, and a site's is that within a sphere whose radius is about 0.4 of its atom's shortest bond.", "The crystal's structure is within 0.1 Å of space group P-31c.", "This is the lowest state found from ten collinear starts.", "In our tests on five chlorides and bromides, the gap in r²SCAN with a U was up to 1.5 eV too narrow.", "A U can give moments to a compound with one d electron that really has none, as it does the metal SrVO₃, and VO₂, whose ions really pair.", "With a U, an order of the d orbitals can distort a crystal far more than it really does."], "caution": "Some of these results are doubtful; see the notes after them.", "structure": {"cell": {"a": 6.419, "b": 11.102, "c": 13.423, "beta": 90.18}, "sites": [["K", "4a", 0, 0, 0], ["Mg", "4e", 0, 0.3298, 0.25], ["Ti", "4e", 0, 0.6657, 0.25], ["Cl", "8f", 0.1297, 0.4985, 0.8536], ["Cl", "8f", 0.1789, 0.1876, 0.8539], ["Cl", "8f", 0.1903, 0.184, 0.3558]], "relaxed_in": "r²SCAN+U+rVV10 (U = 1.4 eV on Ti)", "starting_structure": "a calculated one from the Alexandria database"}, "values": {"magnetic_order": "ferromagnetic", "kind_of_order_is_decided_in_this_method": false, "net_moment_μB_per_formula_unit": 1.0, "magnetisation_T": 0.049, "site_moments_μB": {"Ti": 0.84}}, "ground_state": {"method": "r²SCAN+U+rVV10", "program": "dft", "energy_above_hull_meV_per_atom": 3}, "notes_on_the_results": {"notes": ["The lowest orders that were compared lie within 1 meV per magnetic atom of each other, so in this method the crystal would order only below about 10 K, if at all, unless other pairs of spins couple more strongly.", "The crystal's relaxation began in space group P-31c with 18 atoms in the primitive cell, and didn't keep that symmetry.", "The magnetic order is undecided, since the lowest states are too close to rank with confidence. One of them has opposed spins and no net moment, and the values are for another.", "The electrons with a U may settle in several states, and this is the lowest that a search found in this cell. The orbitals with a U have less symmetry than the starting structure, and the atoms were free to follow."]}}